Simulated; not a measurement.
{"formula": "Zn2P2S6", "space_group": "C2/m", "property": "an insulator's gap by self-consistent GW, the same whatever the starting functional", "method": {"name": "QSGW, starting from the crystal as relaxed in r²SCAN+rVV10", "program": "VASP 6.6.1; our DFT code", "as_run": ["QSGW, by VASP on top of our DFT code's G₀W₀, on the structure that r²SCAN+rVV10 relaxed in our DFT code, without spin–orbit coupling or phonons. Starting from HSE06, the levels and orbitals are iterated in both G and the screening."], "by_quantity": ["band gap, least direct gap: QSGW"], "in_general": "Quasiparticle self-consistent GW iterates the levels and orbitals until they reproduce themselves, so it doesn't depend on the starting functional. Its screening lacks the attraction between electrons and holes and is too weak, so its gaps were 0.55 eV wider than measured ones on average over 154 crystals (Großmann and colleagues, 2025). Spin–orbit coupling and phonons, which both narrow gaps, are left out. Our DFT code calculates the first step and VASP the further cycles. Our own scripts extrapolate the first step in plane waves and k-points, add the cycles' change, corrected for their coarse mesh, and interpolate onto denser bands."}, "notes": ["QSGW, by VASP on top of our DFT code's G₀W₀, on the structure that r²SCAN+rVV10 relaxed in our DFT code, without spin–orbit coupling or phonons. Starting from HSE06, the levels and orbitals are iterated in both G and the screening."], "values": {"band_gap_by_QSGW_in_eV": 3.98, "least_direct_gap_by_QSGW_in_eV": 4.41}, "structure": {"cell": {"a": 5.946, "b": 10.297, "c": 6.758, "beta": 106.93}, "sites": [["Zn", "4g", 0, 0.1674, 0], ["P", "4i", 0.4434, 0, 0.8303], ["S", "4i", 0.2505, 0, 0.2462], ["S", "8j", 0.2474, 0.3345, 0.2474]], "relaxed_in": "r²SCAN+rVV10", "starting_structure": "a calculated one from the Materials Project"}, "notes_on_the_results": {"notes": ["Band gap by QSGW: 3.98 eV, indirect, from a point near k = (0.33, 1, −0.4) to Γ. The least direct gap is 4.41 eV, at a point near k = (0.27, 1, −0.32). Here k is in the reciprocal axes of the conventional cell.", "Between the two edge states HSE06 gives a gap of 3.18 eV, one step of GW from it gives 3.74 and QSGW gives 3.98."], "on_the_method": {"caveats": ["The numerical error is about ±0.09 eV, its largest part from the first step's extrapolations."], "uncertainty_of_the_calculation": {"band gap": "0.09 eV"}}}, "run_times": {"this_calculation": ["Our DFT code, G₀W₀@HSE06 quasiparticle energies with their ground state (10 atoms, 18 k-points, 484 bands, 100 eV screening cutoff): 36 s on 4 vCPUs (AMD EPYC).", "Our DFT code, G₀W₀@HSE06 quasiparticle energies with their ground state (10 atoms, 3×3×3 k-mesh, 484 bands, 100 eV screening cutoff): 18 s on 16 vCPUs (AMD EPYC).", "Our DFT code, G₀W₀@r²SCAN quasiparticle energies with their ground state, 3 runs (10 atoms, 4 k-points): from 6 s (484 bands, 100 eV screening cutoff) to 31 s (995 bands, 165 eV screening cutoff) on 4 vCPUs (AMD EPYC), summing to 46 s.", "Our DFT code, G₀W₀@r²SCAN quasiparticle energies with their ground state (10 atoms, 4 k-points, 1,927 bands, 260 eV screening cutoff): 21 s on 16 vCPUs (AMD EPYC).", "Our DFT code, r²SCAN+rVV10 single point with band energies (10 atoms, 48 k-points, bands at 12 k-points): 6 s on 4 vCPUs (AMD EPYC)."]}}